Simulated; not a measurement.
{"formula": "CdS", "space_group": "P6_3mc", "property": "a dopant's or impurity's charge states, levels and formation energy", "of": {"defect": "Ca on Cd's site"}, "series": ["Guests on Cd's site in CdS (P6_3mc)", "Ca on Cd's site in different crystals"], "results": {"r²SCAN+rVV10": {"method": {"name": "r²SCAN+rVV10 supercell at one k-point, searched from several starting structures in PBEsol, corrected for its size, and set against HSE06's band edges, with the energies of the states that are stable or nearly so from a larger supercell of 96 atoms", "program": "VASP 6.6.1 for the supercells and the alignment of the band edges, and our DFT code for the host's permittivities, gap in HSE06 and competing phases, with our own scripts for the search, the relaxations and the size correction", "known_error": "As it's run here, against 16 measured levels of s and p elements on a site (12 in Si or Ge), this method was 0.09 eV off on average, or 7% of the gap (34% at worst), where guessing mid-gap is 31% off. That passed our mark. It gave no value for 2 more. The tests of the method as it's run here weren't blind: the calculation, and our rules for which values count, were refined after results on those cases had been seen, though nothing was fitted to them. Formation energies were checked only for 8 interstitial 3d metals in Si, and were 0.43 eV (16%) from measured ones on average, and mostly too low.", "formation_energies": "They are VASP's, all lowered by 0.01 eV, which is our DFT code's difference from it on single points at a charge of 0, each with its own elements. That is because VASP's PAW files here are lighter."}, "values": {"host_band_gap_in_HSE06_eV": 2.23, "stable_charges": [0], "transition_levels": [], "formation_energy_with_fermi_level_at_valence_band_top_eV": {"+2": 1.64, "0": 0.82}, "formation_energy_with_fermi_level_in_mid_gap_eV": 0.82, "growth_for_these_energies": {"favours_the_defect": "most", "chemical_potentials_from_elements_at_0_K_eV": {"Ca": -3.37, "Cd": 0.0}, "in_equilibrium_with": ["solid CaS from the Materials Project"]}}, "bader_charges": {"method": "Bader's partition of r²SCAN+rVV10's density in our DFT code, on VASP's structures and spins, in units of e. They are usually much smaller than formal charges.", "by_the_cell's_charge": {"0": {"guest": 1.51, "atom_that_it_replaces": 0.94, "nearest_neighbours": [{"element": "S", "count": 4, "mean_charge": -1.07, "in_the_perfect_crystal": -0.94}]}}}, "second_code": {"method": "Our DFT code repeated the stable states in r²SCAN+rVV10 as single points on VASP's structures and spins, with its own PAW files and its own energies of the elements. It then searched each for a lower electronic state, with the spin free and the atoms held. The structures, the band edges, any change in a larger supercell and any hydrogen-like estimate are taken from the first calculation, so those aren't checked.", "formation_energy_from_the_elements_in_mid_gap": {"VASP_eV": -2.54, "dft_eV": -2.55, "difference_as_percent": -0.4}, "search_by_charge": {"0": "It found no state more than 0.05 eV lower."}}}, "HSE06": {"method": {"name": "HSE06 supercell at one k-point, with the atoms relaxed from where r²SCAN+rVV10 left them after a search in PBEsol, and corrected for its size, with r²SCAN+rVV10's changes of energy in a larger supercell of 96 atoms", "program": "Our DFT code, after the semilocal runs in VASP 6.6.1, with our own scripts for the search, the relaxations and the size correction", "known_error": "As it's run here, against 18 measured levels of s and p elements on a site (13 in Si or Ge), this method was 0.08 eV off on average, or 9% of the gap (36% at worst), and mostly too high, where guessing mid-gap is 32% off. That passed our mark. The tests of the method as it's run here weren't blind: the calculation, and our rules for which values count, were refined after results on those cases had been seen, though nothing was fitted to them."}, "values": {"host_band_gap_eV": 2.23, "stable_charges": [0], "transition_levels": []}}, "DD-RSH-CAM": {"method": {"name": "DD-RSH-CAM supercell at one k-point, with the atoms relaxed from where r²SCAN+rVV10 left them after a search in PBEsol, and corrected for its size, with r²SCAN+rVV10's changes of energy in a larger supercell of 96 atoms", "program": "Our DFT code, after the semilocal runs in VASP 6.6.1, with our own scripts for the search, the relaxations and the size correction", "known_error": "As it's run here, against 16 measured levels of s and p elements on a site (13 in Si or Ge), this method was 0.10 eV off on average, or 10% of the gap (42% at worst), and mostly too high, where guessing mid-gap is 31% off. That passed our mark. It gave no value for 2 more. The tests of the method as it's run here weren't blind: the calculation, and our rules for which values count, were refined after results on those cases had been seen, though nothing was fitted to them."}, "values": {"host_band_gap_eV": 2.81, "stable_charges": [2, 0], "further_charges_may_be_stable": true, "transition_levels": [{"charges": "+2/0", "above_valence_band_eV": 0.04, "below_conduction_band_eV": 2.77}]}}}, "agreement": "The functionals r²SCAN+rVV10, HSE06 and DD-RSH-CAM disagree on whether this defect can turn positive (a donor level): in r²SCAN+rVV10 and HSE06 it is stable at a charge of 0; in DD-RSH-CAM at +2 and 0. A level counts here however deep it is, and needn't dope the crystal. Further charges may be stable in DD-RSH-CAM. No level has a value in two of them. These results aren't independent: the hybrids start from r²SCAN+rVV10's structures and spins, or from each other's, and try no other charge, and r²SCAN+rVV10 takes HSE06's band edges.", "formation_energy_from_the_elements_in_mid_gap": {"about": "The guest comes from its element at 0 K, and any atom that it replaces returns to its own, so no compound limits their chemical potentials. The Fermi level is in the middle of HSE06's gap, and each method has its own lowest charge there. The elements have r²SCAN's structures and magnetic orders in each method, but for weak moments and moves worth under 0.05 eV, and any change that r²SCAN found in a larger supercell is added in each. Unless it's noted otherwise, the r²SCAN and rev-vdW-DF2 values are VASP's, shifted by our DFT code's difference from it on single points in r²SCAN. The HSE06 value comes from the same code and supercells as its levels, with no dispersion forces. The rev-vdW-DF2 value comes from single points in VASP on r²SCAN's structures and spins, at each charge within 0.5 eV of the lowest in r²SCAN. HSE06's and rev-vdW-DF2's formation energies haven't been checked against measurements.", "r²SCAN+rVV10": {"program": "VASP, shifted towards our DFT code", "charge": 0, "energy_eV": -2.55}, "HSE06": {"program": "our DFT code", "charge": 0, "energy_eV": -2.39, "by_charge_with_fermi_level_at_valence_band_top_eV": {"0": -2.39}}, "rev-vdW-DF2": {"program": "VASP, shifted towards our DFT code", "charge": 0, "energy_eV": -2.48}, "agreement": {"on_the_sign": "they agree", "spread_eV": 0.16, "spread_as_percent_of_the_mean_size": 6}}, "explaining_quantities": {"about": "These are for the first supercell, and the charges that came out stable, except those whose energy is only an estimate. Each functional relaxes from the last one's structure, and stops once it's predicted to gain under 8 meV more (16 in r²SCAN, after its first step), so distances may be a few hundredths of an Å off its own minimum, or still the last one's. One k-point can split bonds that should be equal, by as much as 6% for a soft centre in a narrow gap, and so a splitting of that size doesn't show a real distortion. A guest's move off its site may be false too. Orbitals are Kohn–Sham ones at the supercell's one k-point, which misses the band edges, and count from that functional's own valence-band top with no correction for the cell's charge, so they aren't transition levels. The nearest atoms needn't all be bonded.", "host_band_edges_on_r²SCAN+rVV10's_structure_with_the_mean_potentials_aligned": {"r²SCAN+rVV10": {"valence_band_top_eV": 0.0, "conduction_band_bottom_eV": 1.6}, "HSE06": {"valence_band_top_eV": -0.38, "conduction_band_bottom_eV": 1.85}}, "host_static_permittivity_in_r²SCAN_principal_values": [8.5, 8.5, 9.1], "r²SCAN+rVV10": {"moments_and_shares": "within VASP's atomic spheres", "nearest_atoms_of_the_replaced_atom_Å": {"S": [2.53, 2.53, 2.53, 2.54]}, "by_charge": {"0": {"no_atom_moved_in_this_functional": true, "nearest_atoms_Å": {"S": [2.66, 2.66, 2.66, 2.67]}, "guest_off_its_site_Å": 0.05, "largest_move_of_a_host_atom_Å": 0.16, "the_cell's_moment_μB": 0, "highest_filled_orbital": {"eV": -0.19, "percent_on_the_guest": 0}, "lowest_empty_orbital": {"eV": 2.57, "percent_on_the_guest": 0}}}}, "HSE06": {"moments_and_shares": "Hirshfeld's and Voronoi's, in our DFT code", "nearest_atoms_of_the_replaced_atom_Å": {"S": [2.53, 2.53, 2.53, 2.54]}, "by_charge": {"0": {"no_atom_moved_in_this_functional": true, "nearest_atoms_Å": {"S": [2.66, 2.66, 2.66, 2.67]}, "guest_off_its_site_Å": 0.05, "largest_move_of_a_host_atom_Å": 0.16, "the_cell's_moment_μB": 0, "highest_filled_orbital": {"eV": -0.21, "percent_on_the_guest": 1}, "lowest_empty_orbital": {"eV": 3.21, "percent_on_the_guest": 1}}}}, "DD-RSH-CAM": {"moments_and_shares": "Hirshfeld's and Voronoi's, in our DFT code", "nearest_atoms_of_the_replaced_atom_Å": {"S": [2.53, 2.53, 2.53, 2.54]}, "by_charge": {"+2": {"nearest_atoms_Å": {"S": [2.59, 2.59, 2.66, 2.71]}, "guest_off_its_site_Å": 0.64, "largest_move_of_a_host_atom_Å": 1.14, "the_cell's_moment_μB": 0, "highest_filled_orbital": {"eV": -0.28, "percent_on_the_guest": 0}, "lowest_empty_orbital": {"eV": 3.47, "percent_on_the_guest": 2}}, "0": {"no_atom_moved_in_this_functional": true, "nearest_atoms_Å": {"S": [2.66, 2.66, 2.66, 2.67]}, "guest_off_its_site_Å": 0.05, "largest_move_of_a_host_atom_Å": 0.16, "the_cell's_moment_μB": 0, "highest_filled_orbital": {"eV": -0.22, "percent_on_the_guest": 0}, "lowest_empty_orbital": {"eV": 3.83, "percent_on_the_guest": 1}}}}}, "structure": {"host": {"relaxed_in": "r²SCAN+rVV10", "relaxed_by": "our DFT code", "cell": {"a": 4.144, "c": 6.736}, "sites": [["Cd", "2b", "1/3", "2/3", 0], ["S", "2b", "1/3", "2/3", 0.3768]], "starting_structure": "a measured one from the Crystallography Open Database"}, "defect_in_r²SCAN+rVV10": {"supercell_vectors_Å": [[8.287, 0.0, -6.736], [-4.144, 7.177, -6.736], [4.144, 7.177, 6.736]], "the_16_nearest_atoms_from_the_guest_by_charge_Å": {"0": [["S", 0.0, 2.53, -0.83], ["S", -2.19, -1.27, -0.83], ["S", 2.19, -1.26, -0.83], ["S", 0.02, 0.01, 2.67], ["S", 0.02, 0.01, -4.1], ["Cd", -2.08, -1.21, -3.35], ["Cd", 0.02, 2.44, -3.35], ["Cd", 2.13, -1.21, -3.35], ["Cd", -2.06, -1.19, 3.44], ["Cd", -2.09, 3.62, 0.06], ["Cd", 2.09, 3.63, 0.03], ["Cd", -4.19, -0.02, 0.03], ["Cd", -2.09, -3.63, 0.06], ["Cd", 4.19, -0.01, 0.06], ["Cd", 2.1, -3.63, 0.03], ["Cd", 0.02, 2.41, 3.44]]}}}, "notes": {"on all the methods": ["Charges from +2 to −2 were calculated, in a supercell of 48 atoms whose images lie 10.7 Å apart. There, at one mean-value k-point, away from Γ, VASP relaxed 24 defect structures with PBEsol, and then, with r²SCAN+rVV10, the best at each charge that the defect held. A relaxation stops, often at its first step in the second functional, once it is predicted to gain under 4 meV more in the first or 8 meV in the second (16 after its first step), and that gain is counted. One that runs out of steps may have up to 50 meV left. The size correction (after Kumagai and Oba) uses a static permittivity of 8.5 to 9.1 by axis. Of the structures in PBEsol, 4 began from random distortions, at a charge of 0. Where PBEsol left other forms near the best there, the lowest few were relaxed in r²SCAN+rVV10 too. Last, one in PBEsol began from the best structure of a nearby charge. That stage found no clearly lower state that is counted.", "An electron that might trap itself beside it wasn't sought.", "Only the nearest neighbours are listed, so longer bonds may be left out.", "Every value leaves out spin–orbit coupling, which in r²SCAN+rVV10 hardly changes the host's gap.", "The host was relaxed with its symmetry kept. On a coarser k-mesh that both codes took, VASP's gap with the supercell's PAW files differs from our DFT code's in HSE06 by −0.007 eV (−0.3%), and in DD-RSH-CAM by +0.011 eV (+0.4%).", "DD-RSH-CAM's share of exact exchange comes from the electronic permittivity in r²SCAN, and wasn't made self-consistent. Fitted to the screening in the random-phase approximation on r²SCAN's bands, its inverse range is 1.25 Å⁻¹.", "The search can still miss a lower structure. In 91 settled defects of a random sample, twelve further random starting structures at each charge that they held lowered the least energy at some Fermi level by over 0.1 eV in 11, in r²SCAN's first supercell. The median of those falls was 0.4 eV (17% of the gap), and the largest 1.9 eV. Counting unstable charges too, 27 of 424 states fell by over 0.1 eV. This record's values include no such further random structures.", "To scale any error here, 0.1 eV is 4.5% of this crystal's gap in HSE06. The tests and other runs of ours that the methods' notes cite mostly used earlier builds of the programs."], "on r²SCAN+rVV10": ["Aligned by the mean electrostatic potential, HSE06's valence-band top lies 0.38 eV below r²SCAN+rVV10's, and its conduction-band bottom 0.26 eV above r²SCAN+rVV10's, whose gap is 1.60 eV with the supercell's settings. Unless it is said below, a deep level stays put while those edges move, so its depth changes by that edge's shift.", "With r²SCAN+rVV10, VASP also relaxed the states that are stable or nearly so in a larger supercell, of 96 atoms whose images lie 13.5 Å apart, and corrected them likewise. That changed their energies by −0.01 eV at 0. The results include those changes, while the structures are the first cell's. Any other charge takes the change of the nearest one that was repeated. Counting from the valence-band top, the first cell alone gave no level in the gap.", "The defect is neutral at every Fermi level, with no level in the gap. No positive state was found to be stable in the gap (though the crossing (+2/0) lies only 0.41 eV inside the valence band).", "At a charge of 0, it has 4 S at 2.66 Å, where Cd had 4 S at 2.53 Å.", "The chemical potentials rest on energies at 0 K in r²SCAN+rVV10, by our DFT code, of the elements, the host and any competing phases, each relaxed within its symmetry and searched for lower magnetic states in small cells. Those phases were picked from lists of known and predicted crystals by earlier calculations and learned potentials' estimates, so one may have been missed. Unmeasured cells that seem to be only the host with a little of the guest weren't counted.", "The formation energy depends only on the difference between the two chemical potentials, and other pairs may give the same."], "on HSE06": ["Our DFT code then relaxed the perfect cell and two of the defect's structures in HSE06, on the same lattice but without dispersion forces. The perfect cell's atoms hardly moved. The valence-band top and the gap of 2.23 eV are HSE06's by our DFT code for the crystal's own cell, whose atoms were relaxed likewise, but on a k-mesh and with its symmetry kept. That hardly changed the gap.", "At each structure's end our DFT code searched for a lower electronic state, with the net spin free. The atoms were held in that search, so it can miss a state that is lower only once they have moved. For the states that count it found none more than 0.03 eV lower.", "With r²SCAN+rVV10, VASP also relaxed the states that are stable or nearly so in a larger supercell, of 96 atoms whose images lie 13.5 Å apart, and corrected them likewise. That changed their energies by −0.01 eV at 0. HSE06 wasn't run in that cell, and its energies at those charges are given the same changes. Any other charge takes the change of the nearest one that was repeated.", "The defect is neutral at every Fermi level, with no level found in the gap. No positive state was found to be stable in the gap (though the crossing (+2/0) lies only 0.29 eV inside the valence band). No negative state was found to be stable in the gap.", "Counting from the valence-band top, the study from r²SCAN+rVV10's energies, in the same gap, has no level in the gap.", "At a charge of 0, it has 4 S at 2.66 Å, where Cd had 4 S at 2.53 Å.", "At a charge of +2 it can rearrange, but the best such structure that was found misses being stable by 0.57 eV where it comes nearest: it has 4 S at 2.60 to 2.72 Å, where Cd had 4 S at 2.53 Å, and lies 0.6 Å off the site, and 2 S atoms have moved 1.1 Å off their sites, and two S have formed a bond of 2.10 Å.", "The defect's own relaxation in HSE06 gained 0.01 eV at +2 and 0.00 eV at 0."], "on DD-RSH-CAM": ["Our DFT code then relaxed the perfect cell and two of the defect's structures in DD-RSH-CAM, on the same lattice but without dispersion forces. The perfect cell's atoms hardly moved. The valence-band top and the gap of 2.81 eV are DD-RSH-CAM's by our DFT code for the crystal's own cell, whose atoms were relaxed likewise, but on a k-mesh and with its symmetry kept. That hardly changed the gap. DD-RSH-CAM's share of exact exchange falls from 100% at short range to 18% at long range, which is the inverse of the crystal's electronic permittivity, and is half way between at 0.4 Å.", "At each structure's end our DFT code searched for a lower electronic state, with the net spin free. The atoms were held in that search, so it can miss a state that is lower only once they have moved. For the states that count it found none more than 0.03 eV lower.", "With r²SCAN+rVV10, VASP also relaxed the states that are stable or nearly so in a larger supercell, of 96 atoms whose images lie 13.5 Å apart, and corrected them likewise. That changed their energies by −0.01 eV at 0. DD-RSH-CAM wasn't run in that cell, and its energies at those charges are given the same changes. Any other charge takes the change of the nearest one that was repeated.", "As the Fermi level rises through the gap, the defect's charge goes from +2 to 0. (+2/0) lies 0.04 eV above the valence-band top and 2.77 eV below the conduction-band bottom. It takes more than one electron at once, and there the charge +1 lies at most 0.04 eV higher (which is what a free hole adds to the charge of 0), so the size of any negative U isn't known. No negative state was found to be stable in the gap.", "Counting from the valence-band top, the study from r²SCAN+rVV10's energies, in HSE06's gap of 2.2 eV, has no level in the gap.", "At a charge of 0, it has 4 S at 2.66 Å, where Cd had 4 S at 2.53 Å. At a charge of +2, it has 4 S at 2.59 to 2.71 Å, where Cd had 4 S at 2.53 Å, and lies 0.6 Å off the site, and 2 S atoms have moved 1.1 Å off their sites, and two S have formed a bond of 2.10 Å.", "The defect's own relaxation in DD-RSH-CAM gained 0.01 eV at +2 and 0.00 eV at 0.", "That near the valence-band top, and at so high a charge, (+2/0) may not lie in the gap at all, given the error of the correction for the cell's size.", "This Ca has no valence electron left to give once the defect's charge is 0, so at +2 the further holes are on the host's atoms."]}, "run_times": ["HSE06 single point, with a search for lower states, in our DFT code (48 atoms): 164 s on 8 vCPUs (AMD EPYC).", "HSE06 relaxation, with a search for lower states, in our DFT code, 3 runs (48 atoms): 53 to 186 s each on 8 vCPUs (AMD EPYC).", "HSE06 band edges of the host in our DFT code (4 atoms): 5 s on 16 vCPUs (AMD EPYC).", "HSE06 relaxation of the host's own cell in our DFT code (4 atoms): 7 s on 8 vCPUs (AMD EPYC).", "DD-RSH-CAM single point, with a search for lower states, in our DFT code (48 atoms): 169 s on 8 vCPUs (AMD EPYC).", "DD-RSH-CAM relaxation, with a search for lower states, in our DFT code, 3 runs (48 atoms): 79 to 317 s each on 8 vCPUs (AMD EPYC, Intel Xeon).", "DD-RSH-CAM band edges of the host in our DFT code (4 atoms): 6 s on 16 vCPUs (AMD EPYC).", "DD-RSH-CAM relaxation of the host's own cell in our DFT code (4 atoms): 24 s on 8 vCPUs (Intel Xeon).", "HSE06 single point of a reference in our DFT code, 2 runs (1 to 2 atoms): 12 to 17 s each on 8 vCPUs (AMD EPYC).", "r²SCAN+rVV10 single point, with a search for lower states, in our DFT code, 2 runs (48 atoms): 30 to 90 s each on 8 vCPUs (AMD EPYC, Intel Xeon).", "r²SCAN+rVV10 single point of a reference in our DFT code, 2 runs (1 to 2 atoms): 3 to 4 s each on 8 vCPUs (AMD EPYC)."]}